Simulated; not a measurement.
{"formula": "TlCuHfS3", "space_group": "Cmcm", "property": "phonon spectrum", "method": {"name": "harmonic phonons by finite displacements in r²SCAN", "program": "The DFT code for the forces and phonopy 4.13 for the interpolation, with our own scripts for the force constants and sums", "known_error": "In our tests of r²SCAN on insulators without moments, the highest optical frequency at Γ, without any longitudinal shift, was typically 1.3% from the measured one (91 crystals) and the entropy at 298 K 1.2% (62), with nine in ten within about 6 and 4%, but one soft polar mode was 30% too low."}, "notes": ["The force constants are from frozen waves at 6 distinct wavevectors, on a superlattice that is at least 7 Å across.", "The LO–TO splitting is from Born charges and ε∞ found by perturbation theory with r²SCAN.", "On a superlattice under 10 Å across the displacements may be off by 5% or more, since it has few of the long waves on which they rest.", "The sums over the modes are given whether or not the crystal survives to each temperature, and leave out anharmonicity and thermal expansion.", "An instability between the calculated wavevectors could be missed, as could a weak one to a uniform strain.", "The Debye temperature is that of a Debye spectrum with the same mean frequency, and can lie far from the usual one, which rests on the sound waves.", "The dispersion's lines are in the reciprocal axes of the conventional cell, and run from Γ up to the wave that doubles the primitive cell. A point with * is interpolated, which is least sure for the lowest branches, and can make a real mode imaginary. At ζ = 0 the longitudinal modes have their shift for that direction. On a superlattice under 10 Å across, a low mode with * can be off by half or more, as one was in our test of HfVGe.", "Wavevectors q are in the reciprocal axes of the conventional cell. After ≡ comes the shortest equivalent one.", "The vibrations are calculated without spin–orbit coupling, which can shift them with such heavy atoms.", "The remaining notes are on the crystal's structure and ground state.", "r²SCAN puts Cu's and Ag's filled d levels too high, so such a compound's gap is typically 0.6 to 1.1 eV too narrow, and can close."], "structure": {"cell": {"a": 3.704, "b": 14.248, "c": 9.76}, "sites": [["Tl", "4c", 0, 0.2578, 0.25], ["Cu", "4c", 0, 0.5398, 0.25], ["Hf", "4a", 0, 0, 0], ["S", "4c", 0, 0.9409, 0.25], ["S", "8f", 0, 0.3795, 0.5486]], "relaxed_in": "r²SCAN", "starting_structure": "a calculated one from the Materials Project"}, "values": {"has_imaginary_modes": false, "highest_frequency_cm-1": 347, "optical_frequencies_at_gamma_cm-1": [29, 31, 36, 42, 42, 55, 57, 70, 71, 80, 84, 84, 103, 117, 134, 145, 151, 204, 226, 232, 240, 246, 256, 256, 256, 256, 267, 279, 297, 301, 315, 325, 347], "frequencies_at_zone_boundary_cm-1": {"q = (1/2, 1/2, 0)": [22, 23, 35, 36, 52, 55, 58, 65, 68, 86, 88, 96, 101, 108, 109, 127, 135, 142, 213, 229, 236, 237, 241, 248, 250, 253, 261, 266, 272, 282, 296, 299, 303, 306, 311, 344], "q = (1, 0, 0) ≡ (0, 1, 0)": [22, 28, 29, 30, 32, 32, 38, 55, 56, 64, 71, 76, 80, 82, 86, 104, 117, 136, 149, 152, 206, 228, 231, 239, 247, 248, 254, 254, 255, 283, 286, 302, 313, 314, 324, 346], "q = (1/2, 1/2, 1/2)": [22, 22, 36, 36, 55, 55, 66, 66, 87, 87, 99, 99, 102, 102, 106, 106, 140, 140, 220, 220, 237, 237, 248, 248, 258, 258, 265, 265, 272, 272, 299, 299, 307, 307, 325, 325], "q = (0, 0, 1/2)": [24, 24, 26, 26, 37, 37, 46, 46, 60, 60, 75, 75, 87, 87, 99, 99, 125, 125, 148, 148, 229, 229, 246, 246, 256, 256, 256, 256, 270, 270, 291, 291, 311, 311, 339, 339], "q = (1, 0, 1/2) ≡ (0, 1, 1/2)": [28, 28, 29, 29, 41, 41, 48, 48, 57, 57, 75, 75, 91, 91, 97, 97, 122, 122, 150, 150, 229, 229, 237, 237, 250, 250, 255, 255, 274, 274, 295, 295, 310, 310, 337, 337]}, "dispersion_cm-1": {"(ζ, 0, 0)": {"ζ = 0": [0, 0, 0, 29, 31, 37, 42, 43, 55, 57, 70, 75, 80, 84, 84, 103, 117, 134, 151, 204, 226, 232, 240, 246, 253, 256, 256, 256, 267, 270, 279, 297, 301, 315, 325, 347], "ζ = 1/2*": [22, 23, 35, 36, 53, 55, 56, 65, 68, 86, 88, 96, 101, 108, 109, 127, 135, 142, 213, 229, 237, 238, 241, 244, 248, 256, 261, 265, 272, 281, 296, 299, 303, 307, 311, 344], "ζ = 1": [22, 28, 29, 30, 32, 32, 38, 55, 56, 64, 71, 76, 80, 82, 86, 104, 117, 136, 149, 152, 206, 228, 231, 239, 247, 248, 254, 254, 255, 283, 286, 302, 313, 314, 324, 346]}, "(0, ζ, 0)": {"ζ = 0": [0, 0, 0, 29, 31, 36, 42, 43, 55, 70, 71, 80, 84, 84, 85, 104, 117, 134, 145, 151, 204, 226, 232, 240, 246, 256, 256, 256, 266, 279, 282, 301, 313, 315, 325, 347], "ζ = 1/2*": [15, 19, 29, 30, 33, 36, 37, 40, 56, 71, 73, 76, 80, 85, 85, 104, 117, 135, 147, 151, 205, 227, 231, 240, 247, 255, 255, 255, 256, 282, 284, 301, 313, 314, 324, 347], "ζ = 1": [22, 28, 29, 30, 32, 32, 38, 55, 56, 64, 71, 76, 80, 82, 86, 104, 117, 136, 149, 152, 206, 228, 231, 239, 247, 248, 254, 254, 255, 283, 286, 302, 313, 314, 324, 346]}, "(0, 0, ζ)": {"ζ = 0": [0, 0, 0, 29, 32, 36, 42, 43, 55, 57, 71, 75, 80, 84, 103, 117, 123, 134, 145, 151, 226, 232, 240, 244, 256, 256, 256, 256, 267, 279, 285, 297, 301, 323, 325, 347], "ζ = 1/4*": [12, 18, 26, 29, 37, 38, 41, 53, 53, 57, 67, 72, 78, 91, 101, 112, 123, 129, 146, 150, 227, 231, 242, 248, 251, 256, 256, 261, 265, 276, 287, 294, 305, 317, 331, 345], "ζ = 1/2": [24, 24, 26, 26, 37, 37, 46, 46, 60, 60, 75, 75, 87, 87, 99, 99, 125, 125, 148, 148, 229, 229, 246, 246, 256, 256, 256, 256, 270, 270, 291, 291, 311, 311, 339, 339]}}, "density_of_states": {"bin_width_cm-1": 20, "percent_of_modes": [0, 13, 6, 8, 11, 8, 4, 1, 1, 1, 2, 8, 13, 8, 5, 9, 3, 1]}, "mean_frequency_cm-1": 169, "mean_frequency_by_element_cm-1": {"Tl": 38, "Cu": 127, "Hf": 104, "S": 248}, "debye_temperature_of_the_mean_frequency_K": 324, "widest_gap_cm-1": 0, "zero_point_energy_meV_per_atom": 31.4, "vibrational_free_energy_meV_per_atom": {"50 K": 30, "100 K": 24, "200 K": 1, "298 K": -33, "600 K": -180, "1000 K": -433}, "vibrational_entropy_J_per_K_mol_atoms": {"50 K": 7.2, "100 K": 15.6, "200 K": 28.6, "298 K": 37.5, "600 K": 54.3, "1000 K": 66.9}, "isochoric_heat_capacity_J_per_K_mol_atoms": {"50 K": 9.1, "100 K": 15.5, "200 K": 21.4, "298 K": 23.2, "600 K": 24.5, "1000 K": 24.8}, "isochoric_specific_heat_at_298_K_J_per_g_K": 0.257, "mean_on_site_force_constant_N_per_m": {"Tl": 21, "Cu": 80, "Hf": 147, "S": 125}, "rms_displacement_along_one_axis_at_298_K_Å": {"Tl": 0.181, "Cu": 0.117, "Hf": 0.09, "S": 0.092}, "rms_displacement_along_one_axis_at_0_K_Å": {"Tl": 0.049, "Cu": 0.051, "Hf": 0.034, "S": 0.05}, "rms_displacement_by_axis_at_298_K_Å": {"Tl": {"a": 0.146, "b": 0.159, "c": 0.226}, "Cu": {"a": 0.12, "b": 0.129, "c": 0.098}, "Hf": {"a": 0.077, "b": 0.101, "c": 0.088}, "S": {"a": 0.088, "b": 0.098, "c": 0.089}}}, "ground_state": {"method": "r²SCAN", "program": "dft", "energy_above_hull_meV_per_atom": 0, "magnetic_order": "none"}, "notes_on_the_results": {"notes": ["The optical frequencies at Γ are without the shift of the longitudinal modes, which takes none above the highest.", "The zone's boundary is listed only where a wave doubles the cell. The softest mode there has 99% of its kinetic energy on Tl, and moves the atoms mostly along c. Tl moves furthest.", "The spectrum has no gap wider than 6 cm⁻¹."]}, "run_times": {"this_property": ["r²SCAN single point, 55 runs: from 10 s (12 atoms, 128 k-points) to 57 s (24 atoms, 64 k-points) on 16 vCPUs, summing to 28 min.", "r²SCAN DFPT permittivity and Born charges with their ground state (12 atoms, 120 k-points, further k-points of its own for the field's response): 64 s on 16 vCPUs (AMD EPYC).", "phonopy, phonon spectrum and thermal properties from given force constants (12 atoms): 5 s on 4 vCPUs (Intel Xeon).", "phonopy, phonon density of states from given force constants (12 atoms): 2 s on 4 vCPUs (AMD EPYC).", "phonopy, phonon dispersion from given force constants (12 atoms): 2 s on 4 vCPUs (AMD EPYC).", "Together these used 7.7 vCPU-hours."]}}